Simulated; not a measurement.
{"formula": "Li5TcO6", "space_group": "C2/m", "property": "spin–orbit splittings at the band edges", "method": {"name": "r²SCAN with spin–orbit coupling", "program": "dft", "known_error": "In our tests on 11 semiconductors with no atom heavier than tellurium, r²SCAN's split-off energies were typically 5% under the measured ones (in Carrier and Wei, arXiv:cond-mat/0403409), while its gaps are usually too narrow, and its spin splittings have had only one test against measurement (Sakano et al., arXiv:1205.3005)."}, "notes": ["The bands, and so the gap, were made self-consistent with spin–orbit coupling, with no atom moved.", "The crystal has an inversion, which with time reversal keeps every level twofold, so no band's spins are split.", "Coordinates of k are in the reciprocal axes of the conventional cell.", "The remaining notes are on the crystal's structure and ground state.", "The gap in r²SCAN is typically 20 to 30% too narrow, by our tests."], "structure": {"cell": {"a": 5.005, "b": 8.648, "c": 4.977, "beta": 109.93}, "sites": [["Li", "2a", 0, 0, 0], ["Li", "4g", 0, 0.3244, 0], ["Li", "4h", 0, 0.1669, 0.5], ["Tc", "2d", 0, 0.5, 0.5], ["O", "4i", 0.2713, 0, 0.728], ["O", "8j", 0.2312, 0.3463, 0.7341]], "relaxed_in": "r²SCAN", "starting_structure": "a calculated one from the Open Quantum Materials Database"}, "values": {"r²SCAN_gap_without_the_coupling_eV": 1.69, "r²SCAN_gap_with_the_coupling_eV": 1.68, "valence_top_at": "zone-boundary point k = (0, 1, 0)", "conduction_bottom_at": "zone-boundary point k = (0.5, 0.5, −0.5)", "valence_spin_splitting_meV": 0, "valence_spin_splitting_coefficient_α_eV_Å": 0, "conduction_spin_splitting_meV": 0, "conduction_spin_splitting_coefficient_α_eV_Å": 0}, "ground_state": {"method": "r²SCAN", "program": "dft", "energy_above_hull_meV_per_atom": 0, "magnetic_order": "none"}, "notes_on_the_results": {"notes": ["Without the coupling, neither edge is a threefold level that lies clear of the other bands, so no split-off energy is given."]}, "run_times": {"this_property": ["r²SCAN+SOC single point with band energies (12 atoms, 100 k-points, with a search for the band edges over many further k-points): 7 s on 16 vCPUs (AMD EPYC)."]}}